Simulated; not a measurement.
{"formula": "CoInTaS3", "space_group": "P2_1/m", "property": "electric field gradients and quadrupole couplings", "method": {"name": "r²SCAN", "program": "dft", "known_error": "In our tests on 74 crystals, none a known magnet or with a U, 83 quadrupole couplings lay typically 10% from the measured ones, but small ones can be far off, and in four salts with nearly degenerate d orbitals Fe's Mössbauer splittings were mostly 1.6 to 3 times too large."}, "notes": ["The gradients are for atoms at rest. Vzz is the tensor's principal value of largest size. A coupling is the size of eQVzz/h, for the isotope's tabulated quadrupole moment Q (Stone, IAEA, INDC(NDS)-0833, 2021). A site's number counts its element's sites in the structure's order.", "Spin–orbit coupling is left out, which can move the gradients at and beside In and Ta. In our tests it moved some heavy elements' by next to nothing, and Bi's in Bi₂Se₃ by over half.", "The gradients are those of the magnetic state, whose order, uneven filling of the orbitals or slight distortion can give a site a gradient or an asymmetry that the structure's symmetry forbids. Where it makes a site's atoms differ, the largest is given. An NQR line leaves out the hyperfine field of that order, which would split it.", "The remaining notes are on the crystal's structure and ground state.", "Without a U, r²SCAN can turn an insulating sulfide or selenide with moments into a metal, as r²SCAN did GaV₄S₈ in our tests, though most such metals had no gap in HSE06 either.", "r²SCAN can give a metal moments that are too large, or that the real one lacks, and can choose the wrong order.", "r²SCAN puts the magnetic metals Cr, Fe and Co too low in energy beside many of their compounds, so this crystal's energy above the hull may be too high."], "caution": "Some of these results are doubtful; see the notes after them.", "values": {"sites": {"Co": {"Vzz_1e21_V_per_m2": 3.39, "asymmetry": 0.61, "isotope": "59Co", "quadrupole_coupling_size_MHz": 34.4, "highest_NQR_line_MHz": 7.09}, "In": {"Vzz_1e21_V_per_m2": -3.43, "asymmetry": 0.95, "Vzz_axis": "at 37° to its shortest bond (to S)", "isotope": "115In", "quadrupole_coupling_size_MHz": 64.1, "highest_NQR_line_MHz": 9.85}, "Ta": {"Vzz_1e21_V_per_m2": -9.89, "asymmetry": 0.43, "isotope": "181Ta", "quadrupole_coupling_size_MHz": 758, "highest_NQR_line_MHz": 159}, "S1": {"Vzz_1e21_V_per_m2": 3.42, "asymmetry": 0.11, "isotope": "33S", "quadrupole_coupling_size_MHz": 5.73, "highest_NQR_line_MHz": 2.87}, "S2": {"Vzz_1e21_V_per_m2": -1.1, "asymmetry": 0.63, "isotope": "33S", "quadrupole_coupling_size_MHz": 1.84, "highest_NQR_line_MHz": 0.981}, "S3": {"Vzz_1e21_V_per_m2": -4.06, "asymmetry": 0.53, "isotope": "33S", "quadrupole_coupling_size_MHz": 6.82, "highest_NQR_line_MHz": 3.57}}}, "structure": {"cell": {"a": 7.926, "b": 3.448, "c": 9.951, "beta": 116.52}, "sites": [["Co", "2e", 0.0793, 0.25, 0.1065], ["In", "2e", 0.322, 0.25, 0.7952], ["Ta", "2e", 0.712, 0.25, 0.6767], ["S", "2e", 0.0742, 0.25, 0.3306], ["S", "2e", 0.552, 0.25, 0.3849], ["S", "2e", 0.764, 0.25, 0.9326]], "relaxed_in": "r²SCAN", "starting_structure": "a calculated one from the Alexandria database"}, "ground_state": {"method": "r²SCAN", "program": "dft", "energy_above_hull_meV_per_atom": 104, "magnetic_order": "ferromagnetic", "kind_of_order_is_decided_in_this_method": false}, "notes_on_the_results": {"notes": ["By Löwdin's projections, In's p orbital along the axis of Vzz holds 0.37 electrons, and the two across it 0.33 each on average. These counts move charge from anions to cations, so they compare only between sites with like neighbours, and to about 0.03 electron. In our tests an imbalance of under 0.2 electron followed the gradient poorly.", "At Co, Ta, S1, S2 and S3, a coarser mesh of k-points may change the gradient by up to a quarter, or by 0.04 × 10²¹ V/m² where it is small.", "Where the asymmetry is near 1, Vzz's sign and axis say little.", "The remaining notes are on the crystal's structure and ground state.", "The crystal's relaxation moved far from the starting structure.", "The magnetic order is undecided, since the lowest states are too close to rank with confidence."]}, "run_times": {"this_property": ["r²SCAN single point with electric field gradients, 2 runs (12 atoms, spin-polarised): 51 s (360 k-points) and 2.1 min (756 k-points) on 16 vCPUs (AMD EPYC).", "r²SCAN single point (12 atoms, 400 k-points, spin-polarised): 60 s on 16 vCPUs (AMD EPYC).", "Together these used 63 vCPU-minutes."]}}